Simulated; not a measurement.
{"formula": "TiCo", "space_group": "Pm-3m", "property": "lattice thermal conductivity", "of": {"temperature_K": 600}, "method": {"name": "the phonons' Boltzmann equation with three-phonon, four-phonon and isotope scattering but none by electrons or spins, and wave-like tunnelling between branches, on forces from r²SCAN", "program": "The DFT code, phono3py 4.13 and FourPhonon 1.3, with our own scripts for the force constants", "known_error": "In our test on six metals, against the lattice's part in published calculations that have the electrons' scattering, three came within 15% and three were about 2 to 4 times too high, and four carbides and nitrides that we checked for their high values were 4 to 9 times too high."}, "notes": ["The conductivity is a mean over directions, for the perfect lattice as it is at 0 K, whether or not that survives to this temperature.", "The force constants were fitted to the forces in 72 randomly displaced supercells, without the long-range forces of Born charges, which need a gap.", "The forces are those of its ferromagnetic order at 0 K. Heat that the spins carry is left out, and so is their scattering of phonons.", "In r²SCAN the crystal has no gap, or one of under 0.1 eV. Heat that electrons carry, which is most of a good metal's, is left out, and so is their scattering of phonons. In our test, InAs, InSb and black phosphorus, whose calculated gaps are under 0.1 eV, came within 13% of their measured conductivities. Cu, TiC and θ-TaN came within 15% of the lattice's part in published calculations that have that scattering, but W was 4 times as high. Al was about 2 to 3.5 times as high as published even without it.", "The strongest bonds set the cubic forces' share, which says little of a loosely held atom.", "The carriers' medians are weighted by the heat that each mode carries, and that of the free path needn't be the product of the other two. These medians follow whichever modes still carry the heat, so more scattering can raise them.", "Branches are counted from the lowest at each wavevector.", "The phonons' mesh has 9,261 wavevectors, and a listed mode's share of the heat is that of all its equivalent wavevectors together. The modes nearest Γ also stand for the longer waves that the mesh misses, so their shares, and those of the lowest frequencies, depend on the mesh. The four-phonon rates are sampled at random, so the lifetime and share of a mode that is scattered mostly that way can be far off.", "Tunnelling between branches is in the conductivity, and is left out of the shares of the heat and of the medians. Tunnelling isn't calculated again for any figure in grains, with one isotope or without four-phonon scattering.", "The grains' walls are taken to scatter every phonon.", "The heat capacity and the diffusivity too are the vibrations' alone.", "The supercells' electrons are smeared by 0.2 eV, which weakens any anomaly that comes from the Fermi surface.", "Wavevectors q are in the reciprocal axes of the conventional cell.", "The remaining notes are on the crystal's structure and ground state.", "r²SCAN can give a metal moments that are too large, or that the real one lacks, and can choose the wrong order."], "caution": "Some of these results are doubtful; see the notes after them.", "values": {"conductivity_W_per_m_K": 26, "isotopically_pure_conductivity_W_per_m_K": 28, "conductivity_in_100_nm_grains_W_per_m_K": 21, "lattice_thermal_diffusivity_mm2_per_s": 8.7, "isochoric_heat_capacity_MJ_per_m3_K": 3.04, "heat_carriers": {"median_free_path_nm": 21, "median_speed_km_per_s": 2.7, "median_lifetime_ps": 7.8, "percent_of_heat_capacity_that_carries_half_the_heat": 12}, "frequency_below_which_heat_is_carried_cm-1": {"50%": 165, "90%": 257}, "percent_of_heat_by_frequency_cm-1": {"0 to 50": 8, "50 to 100": 11, "100 to 150": 21, "150 to 200": 26, "200 to 250": 20, "250 to 300": 12, "over 300": 1}, "percent_of_heat_by_branch": {"1": 16, "2": 23, "3": 24, "4": 18, "5": 10, "6": 8}, "modes_that_carry_the_most_heat": [{"branch": 3, "at": "q = (1/21, 0, 0)", "equivalent_wavevectors": 6, "frequency_cm-1": 34, "speed_km_per_s": 6.4, "lifetime_ps": 79, "percent_of_heat": 2.2}, {"branch": 3, "at": "q = (1/21, 1/21, 0)", "equivalent_wavevectors": 12, "frequency_cm-1": 49, "speed_km_per_s": 6.4, "lifetime_ps": 28, "percent_of_heat": 1.4}, {"branch": 3, "at": "q = (2/21, 1/21, 0)", "equivalent_wavevectors": 24, "frequency_cm-1": 76, "speed_km_per_s": 6.1, "lifetime_ps": 14, "percent_of_heat": 1.0}, {"branch": 3, "at": "q = (4/21, 2/21, 1/21)", "equivalent_wavevectors": 48, "frequency_cm-1": 144, "speed_km_per_s": 4.7, "lifetime_ps": 11, "percent_of_heat": 0.9}, {"branch": 3, "at": "q = (1/7, 2/21, 1/21)", "equivalent_wavevectors": 48, "frequency_cm-1": 123, "speed_km_per_s": 5.4, "lifetime_ps": 8.0, "percent_of_heat": 0.9}, {"branch": 1, "at": "q = (1/21, 1/21, 0)", "equivalent_wavevectors": 12, "frequency_cm-1": 27, "speed_km_per_s": 3.6, "lifetime_ps": 49, "percent_of_heat": 0.8}, {"branch": 3, "at": "q = (4/21, 1/7, 1/21)", "equivalent_wavevectors": 48, "frequency_cm-1": 158, "speed_km_per_s": 4.2, "lifetime_ps": 11, "percent_of_heat": 0.7}, {"branch": 3, "at": "q = (2/21, 1/21, 1/21)", "equivalent_wavevectors": 24, "frequency_cm-1": 83, "speed_km_per_s": 6.1, "lifetime_ps": 10, "percent_of_heat": 0.7}], "heat_capacity_weighted_anharmonic_linewidth_percent_of_frequency": 0.49, "cubic_forces_at_classical_thermal_displacements_percent_of_harmonic": 15, "four_phonon_percent_of_heat_carrying_phonons_scattering": 27, "tunnelling_percent_of_conductivity": 1}, "structure": {"cell": {"a": 2.988}, "sites": [["Ti", "1a", 0, 0, 0], ["Co", "1b", 0.5, 0.5, 0.5]], "relaxed_in": "r²SCAN", "starting_structure": "a calculated one from the Materials Project"}, "ground_state": {"method": "r²SCAN", "program": "dft", "energy_above_hull_meV_per_atom": 0, "magnetic_order": "ferromagnetic"}, "notes_on_the_results": {"notes": ["Its phonons live so long that scattering by electrons, which is left out, may well dominate. So the conductivity may be several times too high, and fall too fast with temperature.", "The conductivity would be 59% higher without four-phonon scattering, and 3% lower in the relaxation-time approximation. The rise without four-phonon scattering is more than those collisions' share suggests, partly since it rests on modes with little other scattering, which are sampled coarsely.", "Our own correction for the longest sound waves, which phono3py's mesh samples poorly, gives 3% of the conductivity.", "A separate calculation of its harmonic spectrum, by frozen waves, found no imaginary mode at its own wavevectors."]}, "run_times": {"this_property": ["Drawing of randomly displaced supercells: 1 s on 4 vCPUs (AMD EPYC).", "r²SCAN single point, 76 runs (spin-polarised): from 32 s (16 atoms, 72 k-points) to 5.3 min (30 atoms, 100 k-points) on 16 vCPUs, summing to 2.3 h.", "phono3py and FourPhonon, phonon Boltzmann transport with three-phonon scattering and randomly sampled four-phonon processes, after a fit of force constants to given forces (2 atoms, 9,261 three-phonon q-points): 2.4 min on 16 vCPUs (Intel Xeon).", "Together these used 38 vCPU-hours."]}}